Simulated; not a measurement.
{"formula": "ScRu6Al5", "space_group": "Immm", "property": "electric field gradients and quadrupole couplings", "method": {"name": "r²SCAN", "program": "dft", "known_error": "In our tests on 74 crystals, 83 quadrupole couplings of various elements lay typically 10% from the measured ones, and within 25% four times in five, though small ones can be far off."}, "notes": ["The gradients are for atoms at rest. Vzz is the tensor's principal value of largest size. A coupling is the size of eQVzz/h, for the isotope's tabulated quadrupole moment Q (Stone, IAEA, INDC(NDS)-0833, 2021). A site's number counts its element's sites in the structure's order."], "caution": "Some of these results are doubtful; see the notes after them.", "values": {"sites": {"Sc": {"Vzz_1e21_V_per_m2": null}, "Ru1": {"Vzz_1e21_V_per_m2": 0.76, "asymmetry": 0.37, "isotope": "101Ru", "quadrupole_coupling_size_MHz": 8.51, "highest_NQR_line_MHz": 2.49}, "Ru2": {"Vzz_1e21_V_per_m2": null}, "Al1": {"Vzz_1e21_V_per_m2": -0.73, "asymmetry": 0.85, "Vzz_axis": "along b", "isotope": "27Al", "quadrupole_coupling_size_MHz": 2.59, "highest_NQR_line_MHz": 0.702}, "Al2": {"Vzz_1e21_V_per_m2": -0.12, "asymmetry": 0.54, "Vzz_axis": "along c", "isotope": "27Al", "quadrupole_coupling_size_MHz": 0.442, "highest_NQR_line_MHz": 0.126}, "Al3": {"Vzz_1e21_V_per_m2": 0.48, "asymmetry": 0.77, "Vzz_axis": "along b", "isotope": "27Al", "quadrupole_coupling_size_MHz": 1.71, "highest_NQR_line_MHz": 0.47}}}, "structure": {"cell": {"a": 4.275, "b": 6.048, "c": 12.797}, "sites": [["Sc", "2a", 0, 0, 0], ["Ru", "4h", 0, 0.2368, 0.5], ["Ru", "8l", 0, 0.2571, 0.171], ["Al", "2d", 0.5, 0, 0.5], ["Al", "4i", 0, 0, 0.3312], ["Al", "4j", 0.5, 0, 0.1637]], "relaxed_in": "r²SCAN", "starting_structure": "a calculated one from the Alexandria database"}, "ground_state": {"method": "r²SCAN", "program": "dft", "energy_above_hull_meV_per_atom": 5, "magnetic_order": "none"}, "notes_on_the_results": {"notes": ["In 10²¹ V/m², Vzz comes out as −0.15 (asymmetry 0.90) at Sc and +0.82 (asymmetry 0.14) at Ru2. That isn't given as a value, since it changes much with the k-points.", "By Löwdin's projections, Al1's p orbital along the axis of Vzz holds 0.77 electrons, and the two across it 0.70 each on average; Al2's p orbital along the axis of Vzz holds 0.73 electrons, and the two across it 0.72 each on average; Al3's p orbital along the axis of Vzz holds 0.70 electrons, and the two across it 0.74 each on average. These counts move charge from anions to cations, so they compare only between sites with like neighbours, and to about 0.03 electron. In our tests an imbalance of under 0.2 electron followed the gradient poorly.", "At Ru1, a coarser mesh of k-points may change the gradient by up to a quarter, or by 0.04 × 10²¹ V/m² where it is small.", "Where the asymmetry is near 1, Vzz's sign and axis say little."]}, "run_times": {"this_property": ["r²SCAN single point with electric field gradients (12 atoms, 1,125 k-points): 11 s on 16 vCPUs (AMD EPYC).", "r²SCAN single point with electric field gradients (12 atoms, 540 k-points): 21 s on 4 vCPUs (AMD EPYC).", "r²SCAN single point (12 atoms, 540 k-points): 29 s on 4 vCPUs (AMD EPYC).", "Together these used 6.3 vCPU-minutes."]}}